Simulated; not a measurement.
{"formula": "In2O3", "space_group": "Pbcn", "property": "point defect", "of": {"defect": "Zn on In's site"}, "method": {"name": "r²SCAN supercell at one k-point, searched from several starting structures in PBEsol, corrected for its size, and set against HSE06's band edges", "program": "VASP 6.6.1, with our DFT code for the band edges and the permittivity, and pydefect 0.10.1 for the correction", "known_error": "Twenty-four acceptors' levels were 0.26 eV from measured ones on average, and mostly too deep; formation energies were 0.5 eV off for Schottky and Frenkel pairs, nearly all in halides, and a like calculation of neutral oxygen vacancies was 0.8 eV off."}, "notes": ["Charges from +3 to −1 were calculated, in a supercell of 80 atoms whose images lie 11.0 Å apart. There, at one mean-value k-point, away from Γ, VASP relaxed 17 defect structures with PBEsol, and then, with r²SCAN, the best at each charge that the defect held. A relaxation stops, often at its first step in the second functional, once it is predicted to gain under 4 meV more in the first or 8 meV in the second, and that gain is counted. One that runs out of steps may have up to 50 meV left. The size correction (after Kumagai and Oba) uses a static permittivity of 12.1 to 15.0 by axis.", "O₂ is taken as no richer than at 1000 K and 1 bar, and all else is at 0 K.", "The remaining notes are on the crystal's structure and ground state.", "The gap of an oxide of Zn, Cd, In or tetravalent Sn in r²SCAN is often half the real one."], "caution": "Some of these results are doubtful; see the notes after them.", "values": {"host_band_gap_eV": 2.48, "stable_charges": [2, 1, 0, -1], "transition_levels": [{"charges": "+2/+1", "above_valence_band_eV": 0.64, "below_conduction_band_eV": 1.83}, {"charges": "+1/0", "above_valence_band_eV": 0.95, "below_conduction_band_eV": 1.53}, {"charges": "0/-1", "above_valence_band_eV": 1.15, "below_conduction_band_eV": 1.33}], "formation_energy_with_fermi_level_at_valence_band_top_eV": {"+2": 0.46, "+1": 1.1, "0": 2.05, "-1": 3.2}, "formation_energy_with_fermi_level_in_mid_gap_eV": 1.96, "growth_for_these_energies": {"favours_the_defect": "most", "chemical_potentials_from_elements_at_0_K_eV": {"Zn": -2.17, "In": -2.88}, "in_equilibrium_with": ["O₂ gas at 1000 K and 1 bar", "solid ZnO from the Materials Project"]}, "unpaired_electrons": {"+2": 1, "+1": 0, "0": 1, "-1": 0}}, "structure": {"cell": {"a": 7.974, "b": 5.516, "c": 5.611}, "sites": [["In", "8d", 0.1146, 0.2475, 0.0288], ["O", "4c", 0, 0.9573, 0.25], ["O", "8d", 0.1508, 0.3903, 0.3955]], "relaxed_in": "r²SCAN", "starting_structure": "a calculated one from the Materials Project"}, "ground_state": {"method": "r²SCAN", "program": "our DFT code", "energy_above_hull_meV_per_atom": 39, "magnetic_order": "none"}, "notes_on_the_results": {"notes": ["Aligned by the mean electrostatic potential, HSE06's valence-band top lies 0.74 eV below r²SCAN's, and its conduction-band bottom 0.15 eV above r²SCAN's, whose gap is 1.59 eV with the supercell's settings. Unless it is said below, a deep level stays put while those edges move, so its depth changes by that edge's shift.", "At a charge of −1, it has 6 O at 2.06 to 2.34 Å, where In had 6 O at 2.14 to 2.30 Å. At a charge of 0, with one unpaired electron and 62% of the atoms' spin on three O and one Zn, it has 6 O at 2.03 to 2.28 Å, where In had 6 O at 2.14 to 2.30 Å. At a charge of +1, it has 6 O at 2.00 to 2.31 Å, where In had 6 O at 2.14 to 2.30 Å, and lies 0.4 Å off the site, and one O atom has moved 0.9 Å off its site, and two O have formed a bond of 1.52 Å. At a charge of +2, with one unpaired electron and 69% of the atoms' spin on four O and one Zn, it has 6 O at 1.97 to 2.35 Å, where In had 6 O at 2.14 to 2.30 Å, and lies 0.4 Å off the site, and one O atom has moved 1.0 Å off its site, and two O have formed a bond of 1.50 Å.", "The following capture's numbers are only for information, and aren't settled, since its level may in truth be shallow. At a charge of 0 the defect can capture an electron from the conduction-band bottom, which frees 1.33 eV. The atoms then move, by 1.2 amu^½ Å in mass-weighted distance, and give 0.49 eV to phonons, so the emission peaks at 0.84 eV. Of that relaxation, 0.26 eV is the correction for the cell's size, mostly for the ions' polarisation beyond it. The motion and its forces are only those within the cell. By the forces that set off that motion, the phonons' mean energy is 56 meV, and so the Huang–Rhys factor is 8.6. That makes the band 0.39 eV wide at half its height in the cold, and 0.44 eV at 300 K. The two states' parabolas cross 0.36 eV up, which is the classical barrier to capture without light. Any error in HSE06's gap passes into these energies.", "With the Fermi level at the valence-band top, the formation energy is 1.76 eV at a charge of +3. By these runs that charge is never stable, and in a larger cell the defect may not keep it.", "The level (+2/+1) lies inside r²SCAN's own valence band, and would leave the gap if it moved with that edge to HSE06's. The depth of the level (0/−1) is nearly all the valence-band top's move to HSE06's and the size correction, so it may in truth be shallow. The charge 0 is stable by only 0.10 eV, which is within this method's error, so it may not be stable at all. This Zn has no valence electron left to give once the defect's charge is −1, so at +1 the further holes are on the host's atoms. Only the nearest neighbours are listed, so longer bonds may be left out. HSE06 often makes so wide a gap too narrow, by a few tenths of an eV or, in the widest, by over 2 eV, so levels may lie further from one edge or both than is given, and one just inside the true gap may be missed. The edges' error also passes into the formation energies of charged states, and of those with a shallow or localised carrier.", "The remaining notes are on the crystal's structure and ground state.", "The crystal lies 39 meV per atom above another structure of this formula, a measured one (COD 2310009) in space group Ia-3."]}, "run_times": {"this_property": ["Our DFT code, r²SCAN single point (20 atoms, 36 k-points): 10 s on 4 vCPUs (AMD EPYC).", "Our DFT code, HSE06 single point with band energies (20 atoms, 32 k-points, bands at 2 k-points): 2.6 min on 16 vCPUs (Intel Xeon).", "Our DFT code, r²SCAN single point with band energies (20 atoms, 90 k-points, bands at 4 k-points): 10 s on 4 vCPUs (AMD EPYC).", "Our DFT code, r²SCAN DFPT Γ-point phonons, permittivity and Born charges with their ground state (20 atoms, 72 k-points, further k-points of its own for the field's response): 2.3 min on 16 vCPUs (AMD EPYC).", "pydefect, finite-size charge corrections, 27 runs: 2 to 4 s each on 4 vCPUs (AMD EPYC), summing to 66 s.", "Its runs, timed or not, include those on the perfect crystal, and any on an element, but not those behind its hull of competing phases."]}}